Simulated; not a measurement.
{"formula": "PrAgSb2", "space_group": "P4/nmm", "property": "Seebeck coefficient against doping and temperature", "of": {"carriers": "electrons"}, "method": {"name": "Boltzmann equation at a constant relaxation time, on r²SCAN's bands with spin–orbit coupling and without rVV10", "program": "VASP 6.6.1 and BoltzTraP2 26.3.1", "known_error": "In our tests on six undoped semimetals at 300 K, it had the wrong sign in four, and missed the measured coefficients by 9 to 177 μV/K. In later tests with our DFT code on ScAs and WSi₂, whose bands overlap by over 1 eV, it had the right signs, and missed their small coefficients by up to 7 μV/K. Our only test on a doped crystal whose bands overlap by over 0.1 eV in r²SCAN was Cu₃SbSe₄, which is really a semiconductor, and there it missed measured coefficients by up to 340 μV/K."}, "notes": ["The bands are VASP's, with its own PAW files, since our DFT code can't give spin–orbit coupling with the PAW files that we made to hold 4f in the core. So their gap without the coupling can differ from the ground state's.", "Each mass is that of one parabolic band with as many electrons and the same conductivity or Seebeck coefficient. Those are of the electrons alone, and count the undoped crystal's own among them.", "The values without an axis are for grains of all orientations side by side.", "While one sign of carrier conducts, the coefficient depends on how the relaxation time changes with energy, and not on its length. The second set of values has scattering in proportion to the density of states, which in doped crystals missed measurements by more, nearly always falling short, and sometimes had the wrong sign. Among undoped semimetals it had the measured sign in CoSi, NbP, NbAs, TaAs and ScAs, but on r²SCAN's bands not in Fe₂VAl.", "Doping only moves the Fermi level in the static crystal's bands, which is crude at 10²¹ per cm³. Phonon drag and polarons are left out, and whether the crystal can be so doped or so heated isn't calculated.", "The remaining notes are on the crystal's structure and ground state.", "Pr is calculated as trivalent, with its 4f electrons held in the core, so their moment and levels are left out. Its PAW file is pslibrary's, regenerated with an added f projector that was set by agreement with VASP.", "The ground state's values with spin–orbit coupling are our DFT code's without it, plus the changes that VASP finds in r²SCAN, since our DFT code can't add it with our PAW files that hold 4f electrons in the core."], "caution": "Some of these results are doubtful; see the notes after them.", "values": {"seebeck_coefficient_microvolt_per_K": null}, "structure": {"origin_choice": 2, "cell": {"a": 4.359, "c": 10.839}, "sites": [["Pr", "2c", 0.25, 0.25, 0.2638], ["Ag", "2a", 0.75, 0.25, 0], ["Sb", "2b", 0.75, 0.25, 0.5], ["Sb", "2c", 0.25, 0.25, 0.8291]], "relaxed_in": "r²SCAN+rVV10", "starting_structure": "a calculated one from the Materials Project"}, "ground_state": {"method": "r²SCAN+rVV10", "program": "our DFT code", "energy_above_hull_meV_per_atom": 0, "magnetic_order_without_4f_moments": "none"}, "notes_on_the_results": {"notes": ["The interpolation misses further points by about 13 meV, which is more than our check allows. So the figures are only a guide, and aren't counted as this crystal's values.", "The undoped crystal's own electrons and holes change the coefficient by 10 μV/K or more up to 10²¹ per cm³ at 300 K, up to 10²¹ at 600 K and up to 10²¹ at 900 K, and the second set's often at heavier doping and lower temperature too. Those values hang on the overlap, and on giving electrons and holes the same relaxation time. r²SCAN can close a real gap.", "The bands have an overlap of 0.98 eV, against an overlap of 0.77 eV without spin–orbit coupling. A narrow gap or an overlap can change much with the method, and these results with it. The 4f electrons of Pr are held in the core. That leaves out their moments, which would scatter the carriers, and their levels, which may lie in the gap and trap them.", "Within 0.3 eV of their bottom, the conduction bands have minima at a point near k = (0.46, 0, 0.03) (4 valleys). Here k is in the reciprocal axes of the conventional cell. Valleys with a barrier of under 15 meV between them count as one.", "BoltzTraP2 interpolated the bands from 652 k-points that symmetry leaves distinct, and misses further points in and around the overlap by about 13 meV.", "If the real crystal has a gap, even HSE06 may leave it too narrow or closed, since the structure was relaxed without one, which can move the bonds that set it.", "The undoped values hang on the overlap, and the coefficient above all on the assumption that electrons and holes have the same relaxation time.", "The highest power factor is sought among the dopings of 10¹⁷ to 10²¹ per cm³ that give the coefficient the carriers' own sign, and leave the Fermi level within 0.5 eV of the overlap. At 300, 600 and 900 K it is still rising at one of those limits. At 300, 600 and 900 K its coefficient is under 100 μV/K in size, so the carriers' own conduction of heat would leave a poor thermoelectric.", "The remaining notes are on the crystal's structure and ground state.", "An estimate puts this formula's other structure higher. It rests on a stored DFT result in VASP's r²SCAN, shifted by a fit to the scale of our DFT code's r²SCAN+rVV10. Only the shift depends on a structure that a learned potential relaxed."]}, "run_times": {"this_property": ["VASP, r²SCAN single point, 2 runs (8 atoms): 84 s (32 k-points, light settings) and 5.9 min (256 k-points) on 4 vCPUs (AMD EPYC).", "VASP, r²SCAN single point with band energies (8 atoms, 256 k-points, bands at 72 k-points): 5.2 min on 16 vCPUs (AMD EPYC).", "VASP, r²SCAN+SOC single point with band energies, 4 runs (8 atoms, 256 k-points): from 23 min (bands at 30 k-points) to 90 min (bands at 265 k-points) on 16 vCPUs (AMD EPYC), summing to 4.3 h.", "BoltzTraP2, band interpolation and Boltzmann transport (8 atoms, 20 bands, 652 irreducible k-points): 23 s on 4 vCPUs (AMD EPYC).", "BoltzTraP2, band interpolation and search for valleys (8 atoms, 20 bands, 652 irreducible k-points): 14 s on 4 vCPUs (AMD EPYC).", "Together these used 71 vCPU-hours."]}}